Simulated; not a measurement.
{"formula": "Sc2GaGe", "space_group": "Amm2", "property": "surface energy and work function", "of": {"face": "(0 0 1)", "terminations": ["Sc, with Ge at 0.55 Å beneath it as cut", "Sc, with Ga at 0.54 Å beneath it as cut"]}, "method": {"name": "r²SCAN on a slab", "program": "dft", "known_error": "In our r²SCAN tests, work functions were 0.2 eV too low on average and up to 0.7 (37 faces of 16 crystals), and five elements' mean surface energies within 21% of measurement; compounds' are untested."}, "notes": ["The surface stress is rough: in our test on one face of a metal, it went from 0.8 to 1.9 N/m with the mesh and the thickness.", "The cut breaks 26.0 Sc–Sc (3.59 Å), 6.5 Sc–Ga (2.80 Å) and 6.5 Sc–Ge (2.82 Å) bonds per nm², for the two new faces together.", "The slab's two sides differ, so its energy and stress are their means, and any pair of numbers is in the order of the terminations.", "The slab is bare and stoichiometric. A learned potential (PET-OMat) chose its cut and starting positions, from which r²SCAN relaxed it, with its middle held. A reconstruction may have been missed, and no other thickness was tried."], "structure": {"cell": {"a": 3.801, "b": 4.049, "c": 10.104}, "sites": [["Sc", "2a", 0, 0, 0], ["Sc", "2b", 0.5, 0, 0.2755], ["Ga", "2a", 0, 0, 0.7224], ["Ge", "2b", 0.5, 0, 0.5542]], "relaxed_in": "r²SCAN", "starting_structure": "a calculated one, made by putting other elements into a structure from the Materials Project or the Crystallography Open Database and relaxing it with the learned potential PET-OMat", "slab": {"atoms": 12, "thickness_A": 15.2, "surface_cell": {"a": 3.8, "b": 4.05, "gamma": 90.0}}}, "values": {"mean_surface_energy_J_per_m2": 1.06, "work_function_eV": [2.85, 3.11], "mean_tensile_surface_stress_averaged_over_directions_N_per_m": 0.8, "outer_atoms_move_out_from_slab_middle_A": [{"Sc": -0.14}, {"Sc": -0.14}]}, "ground_state": {"method": "r²SCAN", "program": "dft", "energy_above_hull_meV_per_atom": 1, "magnetic_order": "none"}, "run_times": {"this_property": ["The learned potential PET-OMat, first guess at the structure, which DFT may not use (4 atoms): 7 s on 4 vCPUs (Intel Xeon).", "The learned potential PET-OMat, screening and relaxations of candidate slabs, 3 runs (at most 112 atoms): from 31 s (1 face) to 97 s (13 faces) on 16 vCPUs (AMD EPYC), summing to 3.0 min.", "r²SCAN relaxation in a fixed cell (12 atoms, 90 k-points, cell with vacuum, 4 steps): 25 s on 4 vCPUs (Intel Xeon 6975P-C).", "r²SCAN relaxation in a fixed cell (24 atoms, 49 k-points, cell with vacuum, 5 steps): 89 s on 16 vCPUs (AMD EPYC).", "r²SCAN single point, 3 runs: from 29 s (4 atoms, 2,730 k-points) to 2.4 min (4 atoms, 2,500 k-points) on 4 vCPUs, summing to 3.7 min.", "r²SCAN single point (24 atoms, 100 k-points, cell with vacuum): 1.7 min on 16 vCPUs (AMD EPYC).", "r²SCAN relaxation in a fixed cell (16 atoms, 81 k-points, cell with vacuum, 5 steps): 34 s on 16 vCPUs (Intel Xeon).", "r²SCAN single point (16 atoms, 196 k-points, cell with vacuum): 40 s on 16 vCPUs (Intel Xeon).", "r²SCAN single point (4 atoms, 3,528 k-points): 51 s on 4 vCPUs (Intel Xeon).", "Together these used 2.3 vCPU-hours.", "These runs were for 3 cuts of its faces together."]}}